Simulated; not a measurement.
{"material": "amorphous La₂Hf₂O₇", "nominal_atomic_percent": {"Hf": 18.18, "La": 18.18, "O": 63.64}, "how_its_cells_were_made": "The learned potential PET-MAD-S 1.6 cooled 6 melts of about 99 atoms (starting temperature 4400 to 4500 K) at 96 to 300 K/ps, with its pressure corrected to DFT's, to 45% of their starting temperature, and then to 300 K in a few ps. VASP, in r²SCAN+rVV10 without spin, then relaxed each glass's atoms and volume at 0 K. Springs kept the hot anions from pairing. So fast a quench leaves more disorder than a real glass has, and the composition may really crystallise or unmix.", "cell": "Number 1 of 6. One cell's values scatter about the glass's.", "atoms_in_the_cell": {"Hf": 18, "La": 18, "O": 63}, "structure": {"method": "A learned potential's quench, last relaxed in r²SCAN+rVV10 by our DFT code.", "cubic_cell_side_angstrom": 11.312, "positions_angstrom": {"Hf": [[11.02, 8.41, 9.43], [8.09, 7.54, 8.94], [7.63, 1.97, 0.34], [10.47, 4.97, 9.99], [5.1, 8.08, 10.48], [9.7, 7.82, 5.79], [2.11, 3.61, 8.18], [2.27, 6.31, 10.77], [9.95, 10.77, 0.1], [1.34, 6.04, 5.99], [3.9, 10.13, 4.33], [6.87, 4.93, 7.43], [9.73, 10.8, 3.32], [9.97, 4.16, 6.31], [0.93, 9.11, 4.45], [7.46, 10.68, 9.11], [1.65, 0.24, 9.43], [9.78, 2.88, 2.71]], "La": [[5.28, 2.35, 2.83], [0.89, 1.62, 5.77], [4.3, 6.74, 2.57], [7.81, 1.46, 5.41], [6.18, 8.15, 6.15], [7.48, 5.29, 3.89], [4.05, 4.08, 5.45], [3.06, 8.85, 7.88], [2.1, 9.25, 1.12], [6.83, 9.33, 2.23], [4.81, 1.18, 7.56], [7.76, 5.76, 0.47], [5.06, 3.93, 10.31], [1.58, 2.89, 0.05], [1.84, 1.1, 2.7], [9.91, 1.97, 8.85], [4.59, 0.33, 11.31], [0.34, 5.55, 2.63]], "O": [[8.11, 7.61, 4.68], [7.3, 0.73, 7.67], [0.59, 5.15, 0.19], [6.65, 3.68, 0.81], [2.88, 2.06, 9.46], [4.06, 0.06, 2.8], [5.77, 5.79, 5.98], [0.72, 3.95, 6.62], [11.25, 0.81, 10.56], [2.8, 2.47, 4.02], [0.78, 6.68, 9.35], [8.56, 0.63, 10.35], [1.62, 8.05, 6.13], [7.92, 3.99, 5.98], [6.68, 6.88, 2.21], [3.76, 2.56, 0.95], [3.47, 10.9, 8.86], [4.48, 6.25, 0.0], [10.34, 9.72, 5.06], [5.08, 7.81, 8.47], [2.76, 5.37, 7.21], [5.28, 8.69, 3.94], [7.97, 6.67, 7.13], [6.99, 5.58, 9.38], [2.01, 10.86, 4.93], [2.24, 0.15, 0.22], [2.24, 5.57, 4.34], [2.69, 8.71, 3.46], [5.83, 10.14, 10.0], [5.21, 4.69, 3.41], [10.35, 4.04, 4.32], [2.97, 2.43, 6.8], [9.08, 9.79, 1.67], [9.32, 4.94, 2.13], [5.54, 1.95, 5.31], [2.91, 8.2, 10.28], [7.87, 10.81, 3.99], [0.43, 3.53, 9.33], [7.07, 7.86, 10.75], [0.41, 10.22, 2.73], [6.17, 1.79, 10.2], [9.16, 9.58, 9.86], [7.44, 9.17, 7.84], [9.55, 6.78, 10.18], [0.44, 3.07, 2.1], [4.67, 9.06, 0.96], [2.82, 4.59, 9.92], [0.74, 1.23, 7.97], [9.91, 8.2, 7.79], [4.54, 10.1, 6.24], [2.14, 6.84, 1.41], [9.9, 2.13, 6.52], [9.42, 1.13, 1.49], [10.61, 6.09, 6.26], [7.82, 2.79, 3.31], [10.46, 1.26, 3.93], [11.19, 7.38, 4.18], [0.97, 9.77, 8.69], [0.04, 9.27, 11.26], [9.29, 3.58, 10.89], [5.37, 3.64, 7.9], [6.51, 0.73, 1.4], [9.43, 4.35, 8.29]]}}, "density": {"method": "The volume that VASP's r²SCAN+rVV10 gave after the learned potential's quench.", "known_error": "It was 4% from the measured density (root mean square) in 45 oxide glasses and dense films.", "g_per_cm3": 7.71}, "thermal_conductivity": {"method": "Calculated by the harmonic theory of Allen and Feldman, in r²SCAN+rVV10 without spin, by our plane-wave PAW DFT code. That relaxed the cell's atoms again at its volume, to 0.003 eV/Å, and found its force constants by perturbation theory, at 500 eV and Γ. They were interpolated to 4×4×4 wavevectors, with the long-ranged forces of the Born charges. A mode's diffusivity sums its couplings to the others by the heat flux, and we gave that sum's delta function a Gaussian's standard deviation of 0.95 meV, which is four spacings of the lower half of the modes. The modes have Bose–Einstein statistics, and the structure is frozen at every temperature. Anharmonicity, the long free paths of sound waves, any electrons' heat and a film's interfaces are left out.", "known_error": "It usually reads low, and it failed its check on films. For about 55 bulk oxide glasses at room temperature, it gave a median 0.8 of the measured value, and 0.65 to 1.1 for eight in ten. About a quarter of those were measured as diffusivities, which we multiplied by our own heat capacities. For 19 oxide and nitride films the median was 0.8 too, but that range was 0.5 to 1.6, and it predicted the changes between one laboratory's films no better than assuming none. In–Zn and In–Ga–Zn oxides read 0.45 to 0.75, and no oxide of Hf or Zr could be checked. Other temperatures are nearly unchecked, and the cold values can be much lower still, as Si₃N₄'s was at 100 K.", "cautions": ["Some of these results are doubtful; see the notes after them."], "at_300_k_w_per_m_k": 0.745, "along_x_y_and_z_at_300_k_w_per_m_k": [0.764, 0.709, 0.762], "by_temperature_w_per_m_k": {"100 K": 0.409, "150 K": 0.544, "200 K": 0.638, "250 K": 0.702, "300 K": 0.745, "400 K": 0.797, "500 K": 0.824, "600 K": 0.84}, "notes_on_the_results": {"cautions": ["In this cell, some interpolated modes away from Γ are imaginary, and are left out."]}}, "dielectric_response": {"method": "Perturbation theory in r²SCAN+rVV10 by our DFT code, on a shifted 2×2×2 mesh, with the ions' part from the harmonic modes at Γ. One soft mode can dominate that part in a cell.", "known_error": "These weren't themselves checked against measurements. In 356 oxide cells both constants were a median 2% above those of a method in VASP, whose static constant erred by about 25% against measured oxides. That one was 1.6 to 1.8 times too high for five of nine films with much La or Zr, and only 0.4 to 0.6 of the four highest measured constants, those of Nb₂O₅, SrTa₂O₆, LaLuO₃ and a bismuth borate.", "electronic_dielectric_constant": 4.27, "static_dielectric_constant": 24.1, "mean_born_charges_e": {"Hf": 4.78, "La": 4.16, "O": -2.55}}, "notes_on_the_results": {"remarks": ["1 of the 6 melts showed Bragg peaks at first, and ended amorphous only when cooled again, faster."]}, "run_times": ["r²SCAN+rVV10 relaxation, perturbation theory with a field and Allen–Feldman sums in our DFT code (99 atoms): 848 s on 16 vCPUs (AMD EPYC)."]}